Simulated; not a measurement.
{"formula": "SrCN2", "space_group": "R-3m", "property": "phonon spectrum", "method": {"name": "harmonic phonons by finite displacements in r²SCAN", "program": "The DFT code for the forces and phonopy 4.13 for the interpolation, with our own scripts for the force constants and sums", "known_error": "In our tests of r²SCAN on insulators without moments, the highest optical frequency at Γ, without any longitudinal shift, was typically 1.3% from the measured one (91 crystals) and the entropy at 298 K 1.2% (62), with nine in ten within about 6 and 4%, but one soft polar mode was 30% too low."}, "notes": ["The force constants are from frozen waves at 8 distinct wavevectors, on a superlattice that is at least 13 Å across.", "The LO–TO splitting is from Born charges and ε∞ found by perturbation theory with r²SCAN.", "The optical frequencies at Γ are without the shift of the longitudinal modes.", "The sums over the modes are given whether or not the crystal survives to each temperature, and leave out anharmonicity and thermal expansion.", "An instability between the calculated wavevectors could be missed, as could a weak one to a uniform strain.", "The Debye temperature is that of a Debye spectrum with the same mean frequency, and can lie far from the usual one, which rests on the sound waves.", "The dispersion's lines are in the reciprocal axes of the conventional cell, and run from Γ up to the wave that doubles the primitive cell. A point with * is interpolated, which is least sure for the lowest branches, and can make a real mode imaginary. At ζ = 0 the longitudinal modes have their shift for that direction.", "Wavevectors q are in the reciprocal axes of the conventional cell.", "The remaining notes are on the crystal's structure and ground state.", "The gap in r²SCAN is typically 20 to 30% too narrow, by our tests."], "values": {"has_imaginary_modes": false, "highest_frequency_cm-1": 2188, "optical_frequencies_at_gamma_cm-1": [205, 205, 212, 233, 233, 663, 663, 1305, 2041], "highest_longitudinal_frequency_at_gamma_cm-1": 2188, "frequencies_at_zone_boundary_cm-1": {"q = (0, 0, 3/2)": [23, 23, 175, 209, 209, 222, 222, 256, 663, 663, 1304, 2188], "q = (0, 1/2, 1)": [64, 86, 155, 209, 213, 226, 231, 320, 665, 672, 1303, 2030], "q = (1/2, 0, 1/2)": [92, 95, 192, 194, 200, 232, 259, 272, 665, 675, 1303, 2037]}, "dispersion_cm-1": {"(ζ, 0, 0)": {"ζ = 0": [0, 0, 0, 205, 212, 233, 233, 316, 663, 672, 1305, 2041], "ζ = 3/8*": [66, 81, 170, 197, 204, 234, 248, 291, 664, 675, 1305, 2026], "ζ = 3/4": [70, 97, 134, 203, 214, 229, 233, 290, 664, 669, 1304, 2101], "ζ = 9/8*": [48, 60, 138, 206, 211, 223, 241, 269, 664, 665, 1304, 2156], "ζ = 3/2": [64, 86, 155, 209, 213, 226, 231, 320, 665, 672, 1303, 2030]}, "(ζ, ζ, 0)": {"ζ = 0": [0, 0, 0, 205, 212, 233, 233, 316, 663, 672, 1305, 2041], "ζ = 1/6*": [40, 83, 136, 192, 210, 236, 254, 292, 664, 674, 1306, 2026], "ζ = 1/4": [65, 121, 172, 191, 210, 237, 256, 279, 667, 673, 1303, 2025], "ζ = 1/3*": [76, 143, 164, 195, 212, 229, 256, 288, 669, 670, 1301, 2028], "ζ = 1/2": [64, 86, 155, 209, 213, 226, 231, 320, 665, 672, 1303, 2030]}, "(0, 0, ζ)": {"ζ = 0": [0, 0, 0, 205, 205, 233, 233, 305, 663, 663, 1305, 2188], "ζ = 3/8*": [16, 16, 62, 205, 205, 232, 232, 300, 663, 663, 1305, 2188], "ζ = 3/4*": [24, 24, 117, 206, 206, 228, 228, 284, 663, 663, 1305, 2188], "ζ = 9/8*": [24, 24, 158, 208, 208, 224, 224, 266, 663, 663, 1304, 2188], "ζ = 3/2": [23, 23, 175, 209, 209, 222, 222, 256, 663, 663, 1304, 2188]}}, "density_of_states": {"bin_width_cm-1": 200, "percent_of_modes": [28, 39, 0, 17, 0, 0, 8, 0, 0, 0, 8]}, "mean_frequency_cm-1": 516, "mean_frequency_by_element_cm-1": {"Sr": 129, "C": 845, "N": 544}, "debye_temperature_of_the_mean_frequency_K": 989, "widest_gap_cm-1": 718, "branch_groups": [{"branches": 8, "range_cm-1": [0, 320], "kinetic_energy_percent": {"N": 50, "Sr": 37, "C": 12}}, {"branches": 2, "range_cm-1": [663, 675], "kinetic_energy_percent": {"C": 66, "N": 34}}, {"branches": 1, "range_cm-1": [1301, 1307], "kinetic_energy_percent": {"N": 100}}, {"branches": 1, "range_cm-1": [2025, 2188], "kinetic_energy_percent": {"C": 70, "N": 30}}], "zero_point_energy_meV_per_atom": 95.9, "vibrational_free_energy_meV_per_atom": {"50 K": 96, "100 K": 93, "200 K": 82, "298 K": 63, "600 K": -27, "1000 K": -198}, "vibrational_entropy_J_per_K_mol_atoms": {"50 K": 2.0, "100 K": 6.6, "200 K": 15.1, "298 K": 21.6, "600 K": 35.1, "1000 K": 46.4}, "isochoric_heat_capacity_J_per_K_mol_atoms": {"50 K": 3.9, "100 K": 9.5, "200 K": 14.9, "298 K": 17.4, "600 K": 21.0, "1000 K": 23.0}, "isochoric_specific_heat_at_298_K_J_per_g_K": 0.547, "mean_on_site_force_constant_N_per_m": {"Sr": 107, "C": 854, "N": 477}, "rms_displacement_along_one_axis_at_298_K_Å": {"Sr": 0.11, "C": 0.106, "N": 0.124}, "rms_displacement_along_one_axis_at_0_K_Å": {"Sr": 0.044, "C": 0.06, "N": 0.068}, "rms_displacement_by_axis_at_298_K_Å": {"Sr": {"c": 0.124, "perpendicular to c": 0.103}, "C": {"c": 0.106, "perpendicular to c": 0.106}, "N": {"c": 0.106, "perpendicular to c": 0.132}}}, "structure": {"cell": {"a": 3.973, "c": 15.095}, "sites": [["Sr", "3a", 0, 0, 0], ["C", "3b", 0, 0, 0.5], ["N", "6c", 0, 0, 0.4185]], "relaxed_in": "r²SCAN", "starting_structure": "a measured one from the Crystallography Open Database"}, "ground_state": {"method": "r²SCAN", "program": "dft", "energy_above_hull_meV_per_atom": 0, "magnetic_order": "none"}, "notes_on_the_results": {"notes": ["The zone's boundary is listed only where a wave doubles the cell. The softest mode there has 73% of its kinetic energy on Sr and 27% on N, and moves the atoms mostly perpendicular to c."]}, "run_times": {"this_property": ["r²SCAN single point, 34 runs: from 5 s (4 atoms, 256 k-points) to 22 s (16 atoms, 64 k-points) on 4 vCPUs (AMD EPYC), summing to 8.4 min.", "r²SCAN DFPT permittivity and Born charges with their ground state (4 atoms, 196 k-points, further k-points of its own for the field's response): 9 s on 4 vCPUs (AMD EPYC).", "phonopy, phonon spectrum and thermal properties from given force constants (4 atoms): 2 s on 4 vCPUs (Intel Xeon).", "phonopy, phonon density of states from given force constants (4 atoms): 2 s on 4 vCPUs (Intel Xeon).", "phonopy, phonon dispersion from given force constants (4 atoms): 2 s on 4 vCPUs (Intel Xeon).", "Together these used 35 vCPU-minutes."]}}